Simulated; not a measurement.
{"formula": "ThOSe", "space_group": "P4/nmm", "property": "point defect", "of": {"defect": "interstitial H"}, "method": {"name": "r²SCAN supercell at one k-point, searched from several starting structures in PBEsol, corrected for its size, and set against HSE06's band edges", "program": "VASP 6.6.1, with our DFT code for the band edges and the permittivity, and pydefect 0.10.1 for the correction", "known_error": "Hydrogen's levels were 0.07 eV from measured ones on average in eight semiconductors; formation energies were 0.5 eV off for Schottky and Frenkel pairs, nearly all in halides, and a like calculation of neutral oxygen vacancies was 0.8 eV off."}, "notes": ["Charges from +1 to −1 were calculated, in a supercell of 48 atoms whose images lie 10.7 Å apart. There, at one mean-value k-point, away from Γ, VASP relaxed eleven defect structures with PBEsol, and then, with r²SCAN, the best at each charge that the defect held. A relaxation stops, often at its first step in the second functional, once it is predicted to gain under 4 meV more in the first or 8 meV in the second, and that gain is counted. One that runs out of steps may have up to 50 meV left. The size correction (after Kumagai and Oba) uses a static permittivity of 22 to 26 by axis.", "H₂ is taken as no richer than at 1000 K and 1 bar, and all else is at 0 K. Steam and hydrogen's other gaseous compounds are counted only as solids at 0 K, so in a crystal that hydrogen reduces easily the true formation energy is higher.", "Only its likeliest places were calculated, so a lower one may have been missed. Only the nearest neighbours are listed, so longer bonds may be left out.", "The remaining notes are on the crystal's structure and ground state.", "The gap in r²SCAN is typically 20 to 30% too narrow, by our tests.", "With spin–orbit coupling a gap in r²SCAN is usually too narrow, so it needn't be nearer the real one than the gap without."], "caution": "Some of these results are doubtful; see the notes after them.", "values": {"host_band_gap_eV": 1.61, "stable_charges": [1, -1], "transition_levels": [{"charges": "+1/-1", "above_valence_band_eV": 1.22, "below_conduction_band_eV": 0.39}], "formation_energy_with_fermi_level_at_valence_band_top_eV": {"+1": 1.08, "0": 2.57, "-1": 3.52}, "formation_energy_with_fermi_level_in_mid_gap_eV": 1.89, "growth_for_these_energies": {"favours_the_defect": "most", "chemical_potentials_from_elements_at_0_K_eV": {"H": -0.71}, "in_equilibrium_with": ["H₂ gas at 1000 K and 1 bar"]}, "capture_of_a_carrier": {"charge_before": -1, "captures": "hole", "zero_phonon_line_eV": 0.95, "relaxation_energy_eV": 0.59, "mean_phonon_energy_meV": 47, "huang_rhys_factor": 12.5, "classical_barrier_to_nonradiative_capture_eV": 0.05, "emission_peak_if_radiative_eV": null, "emission_width_at_300_K_eV": null}}, "structure": {"origin_choice": 2, "cell": {"a": 4.038, "c": 7.071}, "sites": [["Th", "2c", 0.25, 0.25, 0.1876], ["O", "2a", 0.75, 0.25, 0], ["Se", "2c", 0.25, 0.25, 0.6384]], "relaxed_in": "r²SCAN", "starting_structure": "a measured one from the Crystallography Open Database"}, "ground_state": {"method": "r²SCAN", "program": "our DFT code", "energy_above_hull_meV_per_atom": 0, "magnetic_order": "none"}, "notes_on_the_results": {"notes": ["Aligned by the mean electrostatic potential, HSE06's valence-band top lies 0.28 eV below r²SCAN's, and its conduction-band bottom 0.09 eV above r²SCAN's, whose gap is 1.24 eV with the supercell's settings. These values leave out spin–orbit coupling, which narrows the ground state's gap by 0.20 eV. Unless it is said below, a deep level stays put while those edges move, so its depth changes by that edge's shift.", "The level (+1/−1) takes more than one electron at once (negative U), and there the charge 0 lies 0.27 eV higher.", "At a charge of +1, it has 1 Se at 1.54 Å. At a charge of −1, it has 2 Th at 2.10 to 2.14 Å, 2 Se at 2.29 Å and 1 O at 2.35 Å.", "At a charge of −1 the defect can capture a hole from the valence-band top, which frees 0.95 eV. The atoms then move, by 3.6 amu^½ Å in mass-weighted distance, and give 0.59 eV to phonons, so the emission peaks at 0.36 eV. Of that relaxation, 0.16 eV is the correction for the cell's size, mostly for the ions' polarisation beyond it. The motion and its forces are only those within the cell. By the forces that set off that motion, the phonons' mean energy is 47 meV, and so the Huang–Rhys factor is 13. That makes the band 0.40 eV wide at half its height in the cold, and 0.46 eV at 300 K. The two states' parabolas cross 0.05 eV up, which is the classical barrier to capture without light. Any error in HSE06's gap passes into these energies. This capture is at the level (0/−1), 0.95 eV above the valence-band top and 0.66 eV below the conduction-band bottom. That isn't among the levels above, since the state at a charge of 0 misses being stable by 0.27 eV where it comes nearest. In that state, with one unpaired electron and 73% of the atoms' spin on one H, two Se and two Th, it has 2 Se at 2.10 Å, 2 Th at 2.32 Å and 1 O at 2.49 Å. Stiff modes rule the phonons' mean energy, so the Huang–Rhys factor is a lower bound. By these energies so much of what the capture frees goes to phonons that it would hardly give light, so its peak and width are only for information. In our tests in GaN, this method's emission peaks were 0.15 to 0.9 eV too low.", "Much of the conduction-band bottom lies on Th, whose 5f levels r²SCAN misplaces, so the defect's levels are less sure than usual."]}, "run_times": {"this_property": ["Our DFT code, r²SCAN single point (6 atoms, 72 k-points): 6 s on 4 vCPUs (AMD EPYC).", "Our DFT code, HSE06 single point (6 atoms, 128 k-points): 35 s on 16 vCPUs (AMD EPYC).", "Our DFT code, r²SCAN single point with band energies (6 atoms, 144 k-points, bands at 4 k-points): 7 s on 4 vCPUs (AMD EPYC).", "Our DFT code, r²SCAN DFPT Γ-point phonons, permittivity and Born charges with their ground state (6 atoms, 192 k-points, further k-points of its own for the field's response): 34 s on 16 vCPUs (AMD EPYC).", "pydefect, finite-size charge corrections, 12 runs: 2 to 3 s each on 4 vCPUs (AMD EPYC), summing to 30 s.", "Its runs, timed or not, include those on the perfect crystal, and any on an element, but not those behind its hull of competing phases."]}}